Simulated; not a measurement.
{"reaction": "[FeCl(H₂O)₅]⁺ + Cl⁻ ⇌ [FeCl₂(H₂O)₄] + H₂O", "what": "Binding of Cl⁻, to give Fe(II) with 2 × chloride, at a net charge of 0", "ligand": {"name": "chloride", "as_a_neutral_molecule": "HCl", "SMILES_without_its_movable_protons,_and_with_its_donors_numbered": "[Cl-:1]"}, "about": "An equilibrium in water at 25 °C and infinite dilution, of the sort that decides what wet etches, cleans and polishes dissolve and keep in solution. A complex here has one central atom, and is given in its lowest form found, with whatever number of bound waters that has. Ions and ligands are crossed to fill series, so many of these species would really precipitate, polymerise or react further, or form too slowly to be seen, and none of that is considered.", "series": ["Binding of Cl⁻, to give M(II) with 2 × chloride, at a net charge of 0", "Binding of L, with a charge of −1, to give Fe(II) with 2 × L, at a net charge of 0", "Binding of Cl⁻, to give Fe(II) with n × chloride, at a net charge of +2 − n"], "method": {"solvent": "There are two models of the water, both inside a continuum. The fuller one gives each solute 12 explicit outer waters, beyond any that are bound to its centre. The other has no outer waters. The continuum has no hydrogen bonds, and hydrates small or highly charged ions too weakly, so without outer waters a reaction that neutralises charge is often too favourable by many powers of ten.", "structures": "The learned potential OrbMol-v2, with a cheap continuum and corrections from DFT, searched the number of bound waters, the donors, the protons' places, the shape and the conformation. The lowest forms were then relaxed in B3LYP-D4 by PySCF, in C-PCM water with SMD's radii, with def2-SVP on H to F, def2-TZVP on heavier atoms (less the main groups' f functions), and diffuse functions on N, chalcogens and halogens. They were ranked by their free energy in ωB97M-V, the main method, less 8 kJ/mol for each bound water, which is our estimate of its gain from outer waters. The lowest was given outer waters, as were any close second and any likely form with one or two more bound waters, which may last only among outer ones. The lowest of those was then taken, by that method and the potential's vibrations, or by DFT's own where those were in doubt. It's used in every method. The model with no outer waters uses the form from which that cluster was begun, which needn't be its own lowest. Except under its clusters, a species is described below as it is with no outer waters.", "outer_waters": "The learned potential searched about 250 arrangements of the outer waters on that form, and B3LYP-D4 relaxed the whole of the likeliest cluster in which the solute keeps its protons and ligands. Its vibrations are from one-sided differences of DFT's forces, less the potential's estimate of their anharmonic error. A solute X has the chemical potential of X(H₂O)₁₂, less that of (H₂O)₁₂ at a twelfth of the liquid's concentration. One minimum so stands for the liquid's many arrangements. Bound waters may come off as it relaxes, which leaves more than 12 outer ones, and those further ones are subtracted at water's own chemical potential. The solute's conformation isn't searched again among the waters, so it may keep an inner hydrogen bond that they would really open. A free ligand, or an ion with only water's ligands, usually has the mean of two or three independent searches. Any CCSD(T) value with outer waters is ωB97M-V's, plus what CCSD(T) changes in the reaction without them, in which each proton is for this counted as H₃O⁺ less H₂O. There is none if a species has another form among the waters.", "free_energies": "All methods share the terms for nuclear motion: a rigid rotor with B3LYP-D4's unscaled harmonic vibrations, from differences of its forces, with Grimme's free-rotor entropy for modes under about 100 cm⁻¹. Small imaginary wavenumbers, which waters' nearly free turns often give, count as real. The terms include the spin's multiplicity and the symmetry number, which for a complex and its clusters is that of its donors on the nearest ideal polyhedron, halved if it's chiral and its ligand isn't. A linear complex has the whole molecule's, if that is larger. Other forms, conformers and orbital degeneracy aren't counted. Solutes are at 1 mol/L, and water is the pure liquid.", "energies": "Final energies are single points by PySCF, in the def2-TZVPD basis with density fitting, in SMD's continuum of water at 25 °C, with SMD18's radii for Br and I and at least 2 Å for each metal. Elements past Kr have def2's scalar-relativistic core potentials, and there is no other relativity, no spin–orbit coupling and no counterpoise correction. The second continuum is C-PCM, with 1.2 times the van der Waals radii (1.32 Å for H, and at least 2.4 Å for metals) and no surface tensions. The values in a vacuum are on the same structures. There most ions with two or more negative charges don't bind their last electrons, which only the basis holds in. Open shells are unrestricted. Several fillings of the centre's open shell were tried where its levels lie close.", "water": "With outer waters, a water molecule's chemical potential is the step from (H₂O)₁₂ to (H₂O)₁₃, by the means of about 16 searches of each. Without them, it's that of one molecule in the continuum, at 55.34 mol/L.", "properties": "Charges, spins and Wiberg's bond orders are of ωB97M-V's orbitals in SMD, in intrinsic atomic orbitals that are built on the free atoms' Hartree–Fock orbitals. The frontier levels are that calculation's too, where the lowest empty one is often a diffuse state, and the dipole is about the centre of mass.", "tests": "Of 464 species that were searched again with twice the starts, 13 came out over 14 kJ/mol lower with outer waters, which is 2.5 powers of ten in a constant, and 13 as much higher. The largest fall was 25 kJ/mol. Of 925 searches of outer waters on ions that had several, 1 ended over 25 kJ/mol above their middle one, or the lower of two. Such a stray is left out, but wouldn't be noticed in a complex with a ligand, which nearly always has only one. In 189 reactions with no outer waters, ωB97M-V/def2-QZVPPD was 2.9 kJ/mol from the main method on average (4.2% of their free energies' mean size). In 189 reactions with no outer waters, ωB97M-V by Psi4 was 0.9 kJ/mol from the main method on average (1.3% of their free energies' mean size).", "runs": "The runs below include those on rival forms, whose warnings needn't apply to the forms that are used."}, "results": [{"model": "with 12 outer waters", "equation": "[FeCl(H₂O)₅]⁺ + Cl⁻ ⇌ [FeCl₂(H₂O)₄] + H₂O", "known_error": "Against 553 binding constants that were measured, or follow from measured constants, ωB97M-V's values with 12 outer waters were 2.5 powers of ten off on average (50% of their mean size), with a mean error of +1.8. The other methods' average misses were: PBE0-D3(BJ) 3.3, r²SCAN-D4 2.9, CCSD(T) 2.5 (on 131). Between like-charged cases that differ only in the ion or the ligand, the 2741 changes were off by 67% of their measured mean size, and 92% of the 1754 of a power of ten or more had the right sign. Within one oxidation state, the 2708 changes were off by 67% of their measured mean size, and 92% of the 1736 of a power of ten or more had the right sign. The check of ωB97M-V, whose marks were 2 powers of ten, 50% and 85%, was missed. For the 270 with a ligand that we class, like this one, as binding by one donor, the mean error was +0.3, with a standard deviation of 1.9. For the 47 with this case's charges, the mean error was +0.0, with a standard deviation of 2.1. For the 8 with this ion, the mean error was +4.6, with a standard deviation of 3.8. For the 39 with this ligand, the mean error was −1.0, with a standard deviation of 2.0.", "scatter": "Independent searches of one solute's outer waters scatter by about 6 kJ/mol, which here is a standard deviation of about 1.5 in the value.", "log₁₀ K of binding": {"ωB97M-V": 0.5, "PBE0-D3(BJ)": 0.8, "r²SCAN-D4": 0.6}, "agreement": "The 3 methods agree in sign, and span 0.3. They share the structures and the model of the water, whose errors aren't in that spread."}, {"model": "with no outer waters", "equation": "[FeCl(H₂O)₅]⁺ + Cl⁻ ⇌ [FeCl₂(H₂O)₄] + H₂O", "known_error": "Against 553 binding constants that were measured, or follow from measured constants, ωB97M-V's values with no outer waters were 9.3 powers of ten off on average (185% of their mean size), with a mean error of +9.3. The other methods' average misses were: PBE0-D3(BJ) 10.0, r²SCAN-D4 10.1, LC-ωPBE-D3(BJ) 10.4, CCSD(T) 9.1 (on 188). Between like-charged cases that differ only in the ion or the ligand, the 2741 changes were off by 121% of their measured mean size, and 93% of the 1754 of a power of ten or more had the right sign. Within one oxidation state, the 2708 changes were off by 120% of their measured mean size, and 93% of the 1736 of a power of ten or more had the right sign. The check of ωB97M-V, whose marks were 2 powers of ten, 50% and 85%, was missed. For the 270 with a ligand that we class, like this one, as binding by one donor, the mean error was +6.9, with a standard deviation of 5.1. For the 47 with this case's charges, the mean error was +7.4, with a standard deviation of 4.2. For the 8 with this ion, the mean error was +8.9, with a standard deviation of 8.7. For the 39 with this ligand, the mean error was +8.3, with a standard deviation of 4.2.", "log₁₀ K of binding": {"ωB97M-V": 5.2, "PBE0-D3(BJ)": 5.7, "r²SCAN-D4": 5.8, "LC-ωPBE-D3(BJ)": 5.7}, "agreement": "The 4 methods agree in sign, and span 0.6, or 12% of ωB97M-V's value. They share the structures and the model of the water, whose errors aren't in that spread.", "in_another_continuum": {"ωB97M-V in C-PCM": 3.6}}], "free_energy's_parts_kJ_per_mol": {"ωB97M-V energy in a vacuum": -501.2, "ωB97M-V SMD solvation": 471.6, "B3LYP-D4 nuclear motion, with spin and symmetry": -0.1, "total with no outer waters": -29.7, "ωB97M-V change to the model with outer waters": 27.1, "total with 12 outer waters": -2.6}, "species": [{"species": "[FeCl(H₂O)₅]⁺", "spin": "quintet", "spins_tried": ["quintet"], "ωB97M-V_⟨S²⟩": 6.006, "coordination_number": 6, "shape": "octahedral", "opposite_each_other": ["Cl and H₂O", "H₂O and H₂O", "H₂O and H₂O"], "bonds_to_the_centre": [{"donor": "Cl", "B3LYP-D4_lengths_Å": [2.354], "ωB97M-V_bond_orders": [0.35]}, {"donor": "H₂O", "B3LYP-D4_lengths_Å": [2.181, 2.194, 2.197, 2.209, 2.215], "ωB97M-V_bond_orders": [0.15, 0.14, 0.14, 0.13, 0.13]}], "ωB97M-V_charges_e": {"Fe": 1.39, "Cl": -0.78, "H₂O, on average": 0.08}, "ωB97M-V_spin_on_the_centre": 3.78, "most_positive_proton": {"on": "O", "ωB97M-V_charge_e": 0.431, "B3LYP-D4_bond_length_Å": 0.971}, "ωB97M-V_levels_eV": {"highest filled": -8.713, "lowest empty": 0.403}, "ωB97M-V_dipole_D": 12.77, "ωB97M-V_SMD_solvation_energy_kJ_per_mol": -368.6, "B3LYP-D4_zero_point_energy_kJ_per_mol": 319.7, "symmetry_number": 4, "searched": {"relaxations by the learned potential": 264, "constitutions ranked by DFT": 10, "forms that DFT began to relax": 7}, "other_forms": [{"form": "[FeCl(H₂O)₄]⁺", "spin": "quintet", "shape": "trigonal bipyramidal", "donors": {"Cl": 1, "H₂O": 4}, "free_energy_above_it_with_no_outer_waters_kJ_per_mol": {"ωB97M-V": 10.7, "PBE0-D3(BJ)": 6.6, "r²SCAN-D4": 9.2, "LC-ωPBE-D3(BJ)": 5.2}}], "its_clusters_with_outer_waters": [{"hydrogen_bonds_given_to_the_outer_waters": 10, "hydrogen_bonds_taken_from_them": 7, "ωB97M-V_charge_on_them_e": 0.32, "B3LYP-D4_bonds_to_the_centre_Å": {"Cl": [2.503], "H₂O": [2.151, 2.158, 2.19, 2.214, 2.238]}, "ωB97M-V_chemical_potential_less_that_with_no_outer_waters_kJ_per_mol": -9.8}]}, {"species": "Cl⁻", "spin": "singlet", "ωB97M-V_most_negative_donor's_charge_e": -1.0, "ωB97M-V_levels_eV": {"highest filled": -8.9, "lowest empty": 2.17}, "ωB97M-V_dipole_D": 0.0, "ωB97M-V_SMD_solvation_energy_kJ_per_mol": -269.7, "B3LYP-D4_zero_point_energy_kJ_per_mol": 0.0, "symmetry_number": 1, "its_clusters_with_outer_waters": [{"hydrogen_bonds_given_to_the_outer_waters": 0, "hydrogen_bonds_taken_from_them": 4, "ωB97M-V_charge_on_them_e": -0.25, "ωB97M-V_chemical_potential_less_that_with_no_outer_waters_kJ_per_mol": -32.2}, {"hydrogen_bonds_given_to_the_outer_waters": 0, "hydrogen_bonds_taken_from_them": 4, "ωB97M-V_charge_on_them_e": -0.27, "ωB97M-V_chemical_potential_less_that_with_no_outer_waters_kJ_per_mol": -30.5}, {"hydrogen_bonds_given_to_the_outer_waters": 0, "hydrogen_bonds_taken_from_them": 4, "ωB97M-V_charge_on_them_e": -0.26, "ωB97M-V_chemical_potential_less_that_with_no_outer_waters_kJ_per_mol": -31.9}]}, {"species": "[FeCl₂(H₂O)₄]", "spin": "quintet", "spins_tried": ["quintet"], "ωB97M-V_⟨S²⟩": 6.006, "coordination_number": 6, "shape": "octahedral", "opposite_each_other": ["Cl and Cl", "H₂O and H₂O", "H₂O and H₂O"], "bonds_to_the_centre": [{"donor": "Cl", "B3LYP-D4_lengths_Å": [2.38, 2.442], "ωB97M-V_bond_orders": [0.31, 0.26]}, {"donor": "H₂O", "B3LYP-D4_lengths_Å": [2.23, 2.232, 2.237, 2.239], "ωB97M-V_bond_orders": [0.13, 0.13, 0.13, 0.13]}], "ωB97M-V_charges_e": {"Fe": 1.35, "Cl, on average": -0.8, "H₂O, on average": 0.06}, "ωB97M-V_spin_on_the_centre": 3.77, "most_positive_proton": {"on": "O", "ωB97M-V_charge_e": 0.427, "B3LYP-D4_bond_length_Å": 0.971}, "ωB97M-V_levels_eV": {"highest filled": -8.478, "lowest empty": 0.485}, "ωB97M-V_dipole_D": 6.14, "ωB97M-V_SMD_solvation_energy_kJ_per_mol": -135.9, "B3LYP-D4_zero_point_energy_kJ_per_mol": 258.3, "symmetry_number": 8, "searched": {"relaxations by the learned potential": 264, "constitutions ranked by DFT": 14, "forms that DFT began to relax": 8}, "other_forms": [{"form": "[FeCl₂(H₂O)₃]", "spin": "quintet", "shape": "trigonal bipyramidal", "donors": {"Cl": 2, "H₂O": 3}, "free_energy_above_it_with_no_outer_waters_kJ_per_mol": {"ωB97M-V": -8.6, "PBE0-D3(BJ)": -13.4, "r²SCAN-D4": -10.8, "LC-ωPBE-D3(BJ)": -14.9}}, {"form": "[FeCl₂(H₂O)₂]", "spin": "quintet", "shape": "tetrahedral", "donors": {"Cl": 2, "H₂O": 2}, "free_energy_above_it_with_no_outer_waters_kJ_per_mol": {"ωB97M-V": -4.5, "PBE0-D3(BJ)": -13.7, "r²SCAN-D4": -8.2, "LC-ωPBE-D3(BJ)": -16.2}}], "B3LYP-D4_harmonic_wavenumbers_cm⁻¹": "53 60 86 98 101 105 110 122 124 134 143 161 167 192 212 265 270 271 277 388 397 406 419 483 500 515 544 1572 1572 1575 1583 3745 3745 3746 3748 3822 3823 3823 3825", "B3LYP-D4_atoms_Å": "Fe 0.000 0.000 0.000; Cl 0.526 -1.360 1.881; Cl -0.566 1.388 -1.928; O -1.360 1.285 1.216; O -1.728 -1.304 -0.572; O 1.368 -1.154 -1.343; O 1.666 1.415 0.445; H -1.476 -2.227 -0.737; H 1.673 2.120 -0.224; H -1.754 1.958 0.637; H 1.309 -0.823 -2.254; H -2.115 0.817 1.608; H -2.109 -0.993 -1.410; H 2.550 1.016 0.399; H 1.150 -2.098 -1.404", "forms_compared_with_outer_waters": {"about": "Each is from its own search, and as DFT left it. Their free energies are by ωB97M-V and the learned potential's vibrations, and are unsure by about 10 kJ/mol. ", "forms": [{"form": "[FeCl₂(H₂O)₄]", "spin": "quintet", "shape": "octahedral", "donors": {"Cl": 2, "H₂O": 4}, "free_energy_kJ_per_mol": 0}, {"form": "[FeCl₂(H₂O)₃]", "spin": "quintet", "shape": "trigonal bipyramidal", "donors": {"Cl": 2, "H₂O": 3}, "free_energy_kJ_per_mol": 21}]}, "its_clusters_with_outer_waters": [{"hydrogen_bonds_given_to_the_outer_waters": 7, "hydrogen_bonds_taken_from_them": 9, "ωB97M-V_charge_on_them_e": 0.12, "B3LYP-D4_bonds_to_the_centre_Å": {"Cl": [2.561, 2.582], "H₂O": [2.131, 2.146, 2.182, 2.183]}, "ωB97M-V_chemical_potential_less_that_with_no_outer_waters_kJ_per_mol": -23.3}], "the_first_cluster's_B3LYP-D4_atoms_Å": "Fe 0.000 0.000 0.000; Cl 0.922 -1.603 1.772; Cl -0.909 1.705 -1.714; O -0.865 1.211 1.596; O -1.804 -1.134 -0.257; O 0.955 -1.244 -1.518; O 1.823 1.102 0.053; H -1.842 -1.965 0.281; H 1.685 2.069 -0.108; H -1.655 1.741 1.335; H 0.591 -1.133 -2.436; H -1.112 0.696 2.413; H -2.043 -1.394 -1.187; H 2.259 1.061 0.942; H 0.930 -2.194 -1.329; O -5.794 0.467 -1.343; H -5.246 0.313 -0.534; H -6.298 1.273 -1.157; O -2.935 2.661 0.547; H -2.482 2.639 -0.321; H -3.034 3.598 0.776; O -0.217 -0.675 -3.887; H -1.052 -1.148 -3.667; H -0.391 0.235 -3.580; O -3.570 -1.614 2.950; H -3.849 -0.980 2.252; H -3.061 -2.294 2.460; O 1.175 3.763 -0.164; H 0.982 3.764 0.799; H 0.330 3.537 -0.593; O 2.693 1.050 2.655; H 2.163 0.249 2.821; H 2.086 1.800 2.841; O -2.540 -1.689 -2.801; H -3.094 -2.457 -3.005; H -3.094 -0.880 -2.980; O -3.712 0.703 -3.113; H -2.981 1.151 -2.644; H -4.476 0.712 -2.486; O -4.074 0.101 0.767; H -3.818 1.041 0.862; H -3.283 -0.308 0.342; O -1.281 -0.320 3.760; H -2.126 -0.795 3.558; H -0.581 -0.914 3.426; O 0.820 3.140 2.549; H 0.148 2.468 2.273; H 0.410 3.646 3.267; O -1.770 -3.225 1.475; H -1.753 -4.148 1.178; H -0.848 -3.005 1.729"}], "run_times": ["a search by a learned potential (OrbMol-v2, with a cheap continuum), with single points by B3LYP-D4 in C-PCM water in PySCF, 3 runs (3 to 20 atoms): 18 to 209 s each on 8 vCPUs (AMD EPYC).", "relaxation of the likeliest forms by B3LYP-D4 in C-PCM water, in PySCF, 4 runs (11 to 20 atoms): 273 to 930 s each on 8 vCPUs (AMD EPYC, Intel Xeon).", "a search by a learned potential (OrbMol-v2, with a cheap continuum), with single points and forces by B3LYP-D4 in C-PCM water in PySCF, 2 runs (18 to 20 atoms): 232 to 241 s each on 8 vCPUs (AMD EPYC).", "relaxation of the likeliest forms by B3LYP-D4 in C-PCM water, in PySCF (3 atoms): 17 s on 4 vCPUs (AMD EPYC).", "vibrations by B3LYP-D4 in C-PCM water, in PySCF, 2 runs (3 to 9 atoms): 5 to 233 s each on 4 vCPUs (AMD EPYC, Intel Xeon).", "def2-TZVPD single points in PySCF, in four functionals in SMD water, and in ωB97M-V also in C-PCM and a vacuum, 11 runs (1 to 17 atoms): 9 to 511 s each on 4 vCPUs (AMD EPYC).", "vibrations by B3LYP-D4 in C-PCM water, in PySCF, 4 runs (12 to 17 atoms): 185 to 419 s each on 16 vCPUs (AMD EPYC, Intel Xeon).", "a search of outer waters by a learned potential (OrbMol-v2, with a cheap continuum), 6 runs (37 to 53 atoms): 419 to 1,121 s each on 32 vCPUs (AMD EPYC).", "relaxation with outer waters by B3LYP-D4 in C-PCM water, in PySCF, 6 runs (37 to 53 atoms): 310 to 2,698 s each on 16 vCPUs (AMD EPYC, Intel Xeon).", "vibrations with outer waters by B3LYP-D4 in C-PCM water, in PySCF, 9 runs (37 to 53 atoms): 642 to 2,654 s each on 32 vCPUs (AMD EPYC, Intel Xeon).", "def2-TZVPD single points in PySCF, in three functionals in SMD water, 3 runs (48 to 53 atoms): 1,119 to 1,507 s each on 16 vCPUs (AMD EPYC).", "single point by B3LYP-D4 in C-PCM water, in PySCF (1 atoms): 11 s on 4 vCPUs (AMD EPYC).", "def2-TZVPD single points in PySCF, in three functionals in SMD water, 3 runs (37 atoms): 535 to 639 s each on 8 vCPUs (AMD EPYC, Intel Xeon)."]}